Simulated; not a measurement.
{"formula": "BiCuS2", "space_group": "Pm", "property": "band gap", "method": {"name": "HSE06, without phonons or spin–orbit coupling, but for the values that name the coupling", "program": "dft", "known_error": "In our tests on 80 compounds of Cu or Ag, HSE06 missed the measured gap by 0.35 eV on average, and was usually too narrow."}, "notes": ["HSE06's band edges were sought on its k-mesh, at points where the ground state's bands lie at or near their edges, and where its own levels pointed to a narrower gap. So a place that symmetry doesn't fix is usually taken from those bands, and is only rough.", "The change that spin–orbit coupling makes to the gap is from HSE06 made self-consistent with it.", "Coordinates of k are in the reciprocal axes of the conventional cell.", "The remaining notes are on the crystal's structure and ground state.", "The ground state's two gaps alone don't show whether spin–orbit coupling has inverted the bands."], "structure": {"cell": {"a": 3.884, "b": 4.037, "c": 5.91, "beta": 105.14}, "sites": [["Bi", "1a", 0, 0, 0], ["Cu", "1b", 0.3584, 0.5, 0.4714], ["S", "1a", 0.4314, 0, 0.656], ["S", "1b", 0.7652, 0.5, 0.2262]], "relaxed_in": "r²SCAN", "starting_structure": "a calculated one from the Alexandria database"}, "values": {"band_gap_eV": 1.03, "gap_type": "indirect", "valence_top_at": "near k = (0.23, 0, −0.23)", "conduction_bottom_at": "near k = (0.39, 0.5, −0.16)", "least_direct_gap_eV": 1.42, "least_direct_gap_at": "zone-boundary point k = (0, 0, 0.5)", "band_gap_with_spin_orbit_eV": 0.95, "least_direct_gap_with_spin_orbit_eV": 1.21}, "measured": ["Measured on CuBiS2 (Pnma): band gap 1.65 eV.", "Measured on CuBiS2 (Pnma): band gap 1.65 eV (approximate value)."], "ground_state": {"method": "r²SCAN", "program": "dft", "energy_above_hull_meV_per_atom": 55, "band_gap_eV": 0.41, "band_gap_with_spin_orbit_eV": 0.37, "magnetic_order": "none"}, "notes_on_the_results": {"notes": ["The remaining notes are on the crystal's structure and ground state.", "The crystal lies 55 meV per atom above another structure of this formula, a measured one (COD 9003581) in space group Pnma."]}, "run_times": {"this_property": ["HSE06 single point with band energies (4 atoms, 200 k-points, bands at 5 k-points): 15 s on 16 vCPUs (AMD EPYC).", "HSE06+SOC single point with band energies (4 atoms, 200 k-points, bands at 3 k-points): 99 s on 16 vCPUs (AMD EPYC).", "Together these used 30 vCPU-minutes."]}}